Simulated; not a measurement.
{"defect": "Zn in place of Al", "place": "0.9 Å into the amorphous Al₂O₃ from interface 2, amorphous InGaZn₄O₇ over amorphous Al₂O₃", "stack": "amorphous Al₂O₃ on amorphous InGaZn₄O₇", "series": ["Zn on the Al site of amorphous Al₂O₃ in a stack of amorphous Al₂O₃ on amorphous InGaZn₄O₇, by its depth at interface 2, amorphous InGaZn₄O₇ over amorphous Al₂O₃"], "model": "The clean cell has 273 atoms and is 11.0 × 11.0 Å in the plane. It repeats 14 Å of amorphous InGaZn₄O₇ and 11 Å of amorphous Al₂O₃, with no vacuum. The periodic stack has 14 Å of amorphous InGaZn₄O₇ and 11 Å of amorphous Al₂O₃, with two abrupt interfaces and no hydrogen. Both glasses were melted and quenched together, with walls to keep their cations from mixing, on the learned potential NEP89, and then annealed on the learned potential PET-MAD, while a restraint kept the layers from polarising along the normal. This one was chosen from 10 that r²SCAN relaxed, by their energies, gaps, built-in fields and odd coordinations. r²SCAN aged it by keeping whichever of 490 local disturbances lowered it, and relaxed its atoms and its period at a fixed area. The disorder of so small a cell leaves a built-in field of about 0.6 V/nm in the amorphous Al₂O₃, in r²SCAN. It is one model of many possible local structures.", "method": "Plane-wave PAW DFT in our DFT code, with waves that fade out about a cutoff of 510 eV and end at 561, the one k-point (¼, ¼, ¼) and 0.01 eV of Gaussian smearing. The meta-GGA r²SCAN and the screened hybrid HSE06 each relaxed all the atoms, at a fixed lattice. The learned potential PET-MAD, which knows no charge, relaxed 88 starts near this site and proposed 25 forms. Rough neutral single points, and then the relaxed states' orbitals, suggested which charges could be stable with the Fermi level between about -0.2 and 4.1 eV on HSE06's scale below. No charge past ±4 was tried, nor past ±2 in a cell that differs from the clean one only by an O atom or an added H. r²SCAN relaxed the likeliest forms, and some that were built by rule, with the charge +1, 0 or −1. In each charge that it held, it also relaxed any new form among the lowest two that another learned potential found from those forms and 32 or more distortions. That search had two rounds, whose starts and forms are counted together, repeats included. The second had more and other distortions, and handed up to twice as many forms to r²SCAN. HSE06 relaxed the lowest of them and further starts, with the charge +1, 0 or −1. Each charge's lowest state was then solved again, in every functional, with a free spin and a search for lower electronic states. A charge counts only if it stays at the defect. Its periodic images are removed by this study's own solution of Komsa and Pasquarello's model, with a Gaussian charge and a fitted dipole between layers of calculated permittivity, lined up at the far atoms. As a check, HSE06 relaxed each state again in a cell of twice the area, without that search. A layer's band edges are calculated apart, in the same functional on a k-mesh, and lined up by the potential at its inner atoms. They are the bulk material's, and lack a thin layer's confinement, though a monolayer's are those of the lone sheet. A crystal's have r²SCAN's shift from spin–orbit coupling, which nothing else has, and a glass's lie in the tails of its bands. No energy has vibrations or temperature.", "known_errors": "Against 10 measured levels of dangling bonds at Si and SiC under SiO₂, HSE06 was 0.58 eV off on average (28% of the gap). That failed our check, as it did no better between like cases than predicting no change. On Si its +1/0 levels were on average 0.31 eV too low (28%), and its 0/−1 levels 0.13 eV too high (12%). On SiC those of a C adatom over a second-layer C, which may not be the measured centre, were 2.01 eV too high (62%). Against 46 measured levels of main-group defects in bulk crystals, placed in the middle of such stacks' channels, HSE06 gave a value for 43, and was 0.13 eV off on average (7% of the gap). That missed our marks, but beat predicting no change between like cases. Against 24 measured levels of transition metals placed likewise, HSE06 was 0.18 eV off on average (13% of the gap). That passed our check. Against 9 measured levels in insulators, which are less surely assigned, HSE06 gave a value for 7, and was 0.54 eV off on average (8% of the insulator's calculated gap), mostly too low. That missed our marks, but beat predicting no change between like cases. Against 36 measured valence offsets at insulators, HSE06 was 0.73 eV off on average (36% of their size), mostly too low. That missed our marks, but beat predicting no change between like cases. HSE06's isotropic hyperfine couplings were a median of 22% from 9 measured ones. That missed our marks, but beat predicting no change between like cases. A 4×4 k-mesh moved r²SCAN's formation energies of seven defects by up to 0.03 eV (about 1%) in a stack on Si that is 12 Å wide, and a Si vacancy's by 0.18 eV (about 5%) in one of 11 Å. The search for forms had one round unless the method says two, and it can miss a lower one, above all in a glass. After one round, a harder search put some charge over 0.1 eV lower in r²SCAN in 18 of 70 random defects, by 0.55 eV on average (19% of those formation energies) and up to 1.3. After two, a third round did so in 8 of 50 others, by 0.47 eV on average (23% of those formation energies) and up to 1.0. A state with fewer than two unpaired electrons had our DFT code's light search for lower electronic states, and its standard one lowered none of 180 such states. In 139 defects, VASP's r²SCAN levels on the same structures differed by 0.02 eV on average (0.8% of the first layer's HSE06 gap).", "notes": ["In charge −1 the atoms ended in different forms in HSE06 and r²SCAN, so part of their difference is one of structure.", "In HSE06's charge +1 the stack's own anions have bonded to each other (O135–O254), which takes two holes. A level that makes such a bond may be the stack's own, and the search reaches it beside only some defects.", "A cell of twice the area moves HSE06's energy of charge −1 by -0.17 eV, so the values aren't converged to better than that.", "In a cell of twice the area, charge +1 relaxed to other bonds, which is part of its change there.", "The defect may have further levels in its own layer's wider gap, since a charge whose orbital lies in the bands of amorphous InGaZn₄O₇ can't be kept on it here.", "A level within about 1 eV of an edge of amorphous Al₂O₃ may be that of a carrier which the glass traps by itself, beside the defect."], "conventions": "Edges, levels and orbitals count from each functional's own valence edge of amorphous InGaZn₄O₇, where that layer comes nearest to the defect. A formation energy has the Fermi level there, and exchanges atoms with hcp Zn and fcc Al. A solid element has its r²SCAN structure, a dense k-mesh, and no spin unless it's Cr, Mn, Fe, Co or Ni. A hybrid's energy for a metal is a doubtful zero, as the program often warned there of an unstable state, and its search lowered Co and Ni by 0.1 to 0.3 eV an atom. Atoms keep their numbers in the clean stack. The near atoms' places count from the defect's centre, with z across the layers. Each is at its periodic image nearest that, so a bond may cross the cell's edge. An IAO charge is an atom's charge in our DFT code's intrinsic atomic orbitals. A distortion includes any shift of whole layers against each other, which so small a cell can exaggerate.", "the_site_in_the_clean_stack_in_HSE06": {"atoms": [{"atom": "Al177", "bonds_angstrom": ["O 1.774", "O 1.814", "O 1.822", "O 1.887", "O 2.000"], "iao_charge": 1.27}]}, "band_edges_eV": {"HSE06": {"amorphous InGaZn₄O₇": {"valence": 0.0, "conduction": 2.47}, "amorphous Al₂O₃": {"valence": -0.05, "conduction": 5.39}}, "HISS": {"amorphous InGaZn₄O₇": {"valence": 0.0, "conduction": 3.4}, "amorphous Al₂O₃": {"valence": -0.14, "conduction": 6.37}}, "TASK": {"amorphous InGaZn₄O₇": {"valence": 0.0, "conduction": 2.25}, "amorphous Al₂O₃": {"valence": -0.24, "conduction": 5.88}}, "r²SCAN": {"amorphous InGaZn₄O₇": {"valence": 0.0, "conduction": 1.32}, "amorphous Al₂O₃": {"valence": -0.09, "conduction": 4.28}}}, "lowest held charges as the Fermi level rises through the gap of amorphous InGaZn₄O₇": {"HSE06": ["+1", "0", "−1"], "HISS": ["+1", "0", "−1"], "TASK": ["0", "−1"], "r²SCAN": ["−1"]}, "charge_transition_levels": [{"charges": "+1/0", "eV": {"HSE06": 0.78, "HISS": 1.22, "TASK": -0.36}, "against amorphous InGaZn₄O₇": {"in the gap": ["HSE06", "HISS"], "under the valence edge": ["TASK"]}, "in_HSE06": {"both_charges_can_be_the_lowest": true, "mass_weighted_distortion_angstrom_root_u": 8.6, "note": "The two charges differ in their bonds, so the distortion and any relaxation energy include that rebonding, which may have a barrier.", "note_on_the_distortion": "Its largest move is O113's, about 5 Å from the defect, and may be a rearrangement of the stack's own. The atoms within 5 Å of the defect give 5.4 Å√u.", "from the edges of amorphous InGaZn₄O₇, eV": {"over_valence": 0.78, "under_conduction": 1.69}, "from the edges of amorphous Al₂O₃, eV": {"over_valence": 0.83, "under_conduction": 4.61}, "eV in a cell of twice the area": 0.6}}, {"charges": "0/−1", "eV": {"HSE06": 0.98, "HISS": 1.39, "TASK": 0.23}, "against amorphous InGaZn₄O₇": {"in the gap": ["HSE06", "HISS", "TASK"]}, "in_HSE06": {"both_charges_can_be_the_lowest": true, "mass_weighted_distortion_angstrom_root_u": 5.5, "note": "The two charges differ in their bonds, so the distortion and any relaxation energy include that rebonding, which may have a barrier.", "from the edges of amorphous InGaZn₄O₇, eV": {"over_valence": 0.98, "under_conduction": 1.49}, "from the edges of amorphous Al₂O₃, eV": {"over_valence": 1.03, "under_conduction": 4.41}, "at the fixed atoms of charge 0": {"vertical_level_eV": 2.77, "relaxation_energy_eV": 1.79}, "eV in a cell of twice the area": 0.85}}], "U = E(q+1) + E(q−1) − 2E(q), in eV, by q": {"0": {"HSE06": 0.2, "HISS": 0.17, "TASK": 0.59}}, "charge_states": [{"charge": "+1", "formation_energy_eV": {"HSE06": 4.8, "HISS": 4.6}, "in_HSE06": {"net_spin_moment_mu_B": 0, "atoms": [{"atom": "Zn274", "bonds_angstrom": {"O132": 1.948, "O240": 1.959, "O84": 2.051, "O267": 2.248}, "bond_angles_degrees": [74.1, 85.8, 113.6, 120.2, 122.8, 130.5], "iao_charge": 1.53}, {"atom": "In19", "bonds_angstrom": {"O97": 2.102, "O271": 2.12, "O69": 2.143, "O120": 2.157, "O212": 2.217}, "iao_charge": 1.17, "iao_charge_in_the_clean_stack": 1.16}, {"atom": "O113", "bonds_angstrom": {"Al152": 1.763, "Zn58": 1.979, "In20": 2.317}, "bond_angles_degrees": [99.9, 102.7, 143.7], "iao_charge": -1.01, "iao_charge_in_the_clean_stack": -0.99}, {"atom": "In20", "bonds_angstrom": {"O109": 2.188, "O139": 2.212, "O226": 2.213, "O120": 2.315, "O113": 2.317, "O240": 2.337}, "iao_charge": 1.24, "iao_charge_in_the_clean_stack": 1.25}, {"atom": "O135", "bonds_angstrom": {"O254": 1.473, "Al154": 1.929, "Al152": 1.934}, "bond_angles_degrees": [65.1, 116.4, 141.0], "iao_charge": -0.46, "iao_charge_in_the_clean_stack": -0.89}, {"atom": "O133", "bonds_angstrom": {"Al182": 1.845, "Al178": 1.861, "Al171": 1.905}, "bond_angles_degrees": [98.0, 123.8, 125.7], "iao_charge": -0.86, "iao_charge_in_the_clean_stack": -0.88}, {"atom": "Al147", "bonds_angstrom": {"O262": 1.765, "O207": 1.831, "O231": 1.854, "O229": 1.911, "O218": 1.972}, "iao_charge": 1.31, "iao_charge_in_the_clean_stack": 1.3}, {"atom": "Al150", "bonds_angstrom": {"O201": 1.801, "O227": 1.802, "O132": 1.813, "O196": 1.866, "O238": 1.926}, "iao_charge": 1.27, "iao_charge_in_the_clean_stack": 1.31}], "new_bonds_angstrom": {"In20–O113": 2.32, "O84–Zn274": 2.05, "O127–Al178": 2.21, "O132–Zn274": 1.95, "O133–Al182": 1.84, "O135–O254": 1.47, "Al150–O227": 1.8, "Al169–O204": 1.84, "Al171–O250": 2.11, "Al193–O236": 2.0, "O240–Zn274": 1.96, "O267–Zn274": 2.25}, "broken_bonds_angstrom": {"In19–O113": 2.91, "In20–O135": 2.58, "O133–Al147": 2.33, "Al150–O204": 3.35, "Al173–O201": 2.9, "Al176–O229": 2.67, "Al182–O227": 3.29, "Al191–O238": 2.59}, "largest_move_of_a_host_atom_angstrom": {"within 5 Å": 1.42, "beyond": 0.78}, "included_correction_for_periodic_images_eV": 0.02, "near_atoms_angstrom": {"Zn274": [-0.01, -0.01, 0.06], "O132": [1.31, 0.91, -1.03], "O240": [0.76, -1.36, 1.26], "O84": [-1.06, 0.63, 1.7], "O267": [-2.18, -0.02, -0.54], "O254": [-0.39, -1.78, -1.38], "Al150": [0.64, 1.26, -2.68], "Zn26": [-2.74, -0.47, 1.32], "Al173": [2.89, 0.09, -1.04], "O135": [-1.21, -2.76, -0.65], "Al154": [-2.21, -1.44, -1.63], "O238": [-0.71, 2.39, -1.89], "Ga1": [-1.33, 2.38, 1.55], "In17": [-0.15, -0.71, 3.1], "O107": [2.49, -1.65, -1.32], "Zn39": [2.66, -1.22, 1.57], "O82": [0.07, 3.24, 0.76], "O201": [0.99, -0.43, -3.17], "Al165": [1.16, -2.12, -2.43], "O226": [-1.88, -1.93, 2.34], "In20": [-0.33, -3.38, 1.7], "O139": [0.63, -2.63, 3.55], "O196": [-0.4, 1.56, -4.2], "O227": [1.98, 2.15, -3.49], "O69": [-1.03, 3.23, 3.15], "O109": [1.17, -4.46, 0.53], "Al152": [-1.84, -4.59, -0.78], "Al171": [-2.94, -0.08, -4.13], "O113": [-2.2, -4.52, 0.95], "Al178": [-5.2, -0.85, -1.82], "O218": [3.77, -0.89, -4.46], "O133": [-4.72, -0.46, -3.58], "O231": [4.86, -2.42, -2.45], "O212": [-3.82, 3.84, 2.68], "O120": [-0.15, -5.23, 3.08], "Zn58": [-4.18, -4.54, 0.98], "Al182": [4.78, 0.5, -4.04], "In19": [-2.13, 5.04, 3.48], "O229": [-4.3, -3.27, -3.84], "O97": [-3.03, -4.26, 4.32], "Al147": [5.09, -2.34, -4.29], "O271": [-2.42, 4.35, 5.46], "O207": [4.34, -3.99, -4.53], "O262": [-5.45, -1.96, -5.95]}}, "change of HSE06's formation energy in a cell of twice the area, eV": 0.14}, {"charge": "0", "formation_energy_eV": {"HSE06": 5.59, "HISS": 5.82}, "in_HSE06": {"net_spin_moment_mu_B": 1, "atoms": [{"atom": "Zn274", "bonds_angstrom": {"O132": 1.967, "O240": 1.981, "O84": 2.063, "O254": 2.1, "O267": 2.295}, "iao_charge": 1.54}, {"atom": "O254", "bonds_angstrom": {"Al165": 1.825, "Al154": 1.854, "Zn274": 2.1}, "bond_angles_degrees": [101.5, 120.7, 137.5], "iao_charge": -0.59, "iao_charge_in_the_clean_stack": -0.91}, {"atom": "Al150", "bonds_angstrom": {"O201": 1.796, "O132": 1.811, "O227": 1.817, "O196": 1.851, "O238": 1.916}, "iao_charge": 1.27, "iao_charge_in_the_clean_stack": 1.31}, {"atom": "O204", "bonds_angstrom": {"Al172": 1.756, "Al156": 1.76, "Al169": 1.842}, "bond_angles_degrees": [96.6, 128.9, 129.1], "iao_charge": -0.92, "iao_charge_in_the_clean_stack": -0.91}, {"atom": "Al173", "bonds_angstrom": {"O132": 1.774, "O107": 1.804, "O241": 1.818, "O127": 1.822}, "bond_angles_degrees": [97.4, 108.3, 109.6, 110.7, 111.6, 118.6], "iao_charge": 1.27, "iao_charge_in_the_clean_stack": 1.28}, {"atom": "O201", "bonds_angstrom": {"Al155": 1.764, "Al150": 1.796, "Al165": 1.865}, "bond_angles_degrees": [92.2, 129.4, 137.2], "iao_charge": -0.89, "iao_charge_in_the_clean_stack": -0.88}, {"atom": "Al176", "bonds_angstrom": {"O216": 1.716, "O207": 1.807, "O199": 1.827, "O256": 1.844}, "bond_angles_degrees": [92.2, 105.0, 108.0, 108.1, 114.6, 127.7], "iao_charge": 1.35, "iao_charge_in_the_clean_stack": 1.31}, {"atom": "O229", "bonds_angstrom": {"Al153": 1.735, "Al159": 1.871, "Al147": 1.919}, "bond_angles_degrees": [99.5, 121.7, 127.5], "iao_charge": -0.89, "iao_charge_in_the_clean_stack": -0.86}], "new_bonds_angstrom": {"O84–Zn274": 2.06, "O132–Zn274": 1.97, "O133–Al182": 1.86, "Al150–O227": 1.82, "Al169–O204": 1.84, "O240–Zn274": 1.98, "O254–Zn274": 2.1, "O267–Zn274": 2.3}, "broken_bonds_angstrom": {"Al150–O204": 3.31, "Al173–O201": 2.78, "Al176–O229": 2.6, "Al182–O227": 3.42, "Al191–O238": 2.54}, "largest_move_of_a_host_atom_angstrom": {"within 5 Å": 1.39, "beyond": 0.8}, "hirshfeld_spins": {"O254": 0.68, "O135": 0.18}, "hyperfine_couplings_MHz": [{"atom": "O254", "isotope": "O-17", "isotropic": -53.0, "principal_values": [-289.3, 64.3, 66.1]}, {"atom": "O135", "isotope": "O-17", "isotropic": -49.1, "principal_values": [-113.5, -17.4, -16.6]}, {"atom": "O201", "isotope": "O-17", "isotropic": -19.7, "principal_values": [-40.3, -9.5, -9.2]}, {"atom": "Al165", "isotope": "Al-27", "isotropic": -23.4, "principal_values": [-25.0, -24.2, -20.9]}], "localised_orbitals": [{"eV": 2.08, "spin": "down", "filling": 0.0, "share_on_the_near_atoms": 0.71, "largest_shares": {"O254": 0.65, "O135": 0.17}}], "included_correction_for_periodic_images_eV": -0.02, "near_atoms_angstrom": {"Zn274": [0.0, 0.0, 0.0], "O132": [1.34, 0.98, -1.05], "O240": [0.77, -1.32, 1.26], "O84": [-1.06, 0.63, 1.66], "O254": [-0.22, -1.5, -1.46], "O267": [-2.22, -0.14, -0.58], "Al150": [0.64, 1.29, -2.7], "Zn26": [-2.72, -0.5, 1.3], "Al154": [-2.06, -1.76, -1.44], "Al173": [2.89, 0.12, -1.11], "O238": [-0.75, 2.33, -1.89], "Ga1": [-1.33, 2.39, 1.52], "In17": [-0.15, -0.65, 3.1], "O82": [0.09, 3.22, 0.73], "Zn39": [2.68, -1.2, 1.53], "O107": [2.55, -1.64, -1.34], "Al165": [1.21, -2.06, -2.44], "O201": [1.13, -0.36, -3.2], "O241": [3.41, 0.47, 0.6], "Al156": [-0.06, 3.65, -0.95], "O196": [-0.39, 1.55, -4.22], "O227": [1.95, 2.21, -3.56], "O204": [1.47, 4.28, -1.53], "O127": [4.16, 0.69, -2.27], "Al155": [2.1, -0.86, -4.59], "Al172": [2.62, 3.56, -2.65], "Al169": [1.08, -4.94, -1.27], "Al153": [-2.66, -3.1, -4.42], "Al159": [-4.62, -3.69, -2.02], "O229": [-4.27, -3.36, -3.83], "Al147": [5.15, -2.36, -4.27], "O207": [4.35, -3.98, -4.56], "O199": [-4.03, 5.08, -4.51], "O256": [4.18, 4.71, -5.8], "Al176": [-5.47, -5.13, -5.31], "O216": [-4.85, -4.41, -6.73]}}, "change of HSE06's formation energy in a cell of twice the area, eV": -0.04, "higher_forms_without_the_electronic_search": {"HSE06": [{"eV_higher": 0.41, "net_spin_moment_mu_B": 1, "new_bonds_angstrom": {"Zn47–O139": 2.05, "O84–Zn274": 2.04, "O132–Zn274": 2.15, "O133–Al182": 1.84, "Al150–O227": 1.8, "Al169–O204": 1.84, "O240–Zn274": 2.0, "O254–Zn274": 1.91}, "broken_bonds_angstrom": {"In20–O139": 2.81, "Al150–O204": 3.23, "Al173–O201": 2.48, "Al176–O229": 2.51, "Al182–O227": 3.56, "Al191–O238": 2.64}}]}}, {"charge": "−1", "formation_energy_eV": {"HSE06": 6.57, "HISS": 7.21, "r²SCAN": 5.77}, "in_HSE06": {"net_spin_moment_mu_B": 0, "atoms": [{"atom": "Zn274", "bonds_angstrom": {"O254": 1.966, "O132": 2.001, "O240": 2.037, "O84": 2.078}, "bond_angles_degrees": [82.5, 94.3, 100.5, 117.5, 120.5, 139.3], "iao_charge": 1.54}, {"atom": "In20", "bonds_angstrom": {"O135": 2.125, "O109": 2.145, "O240": 2.167, "O226": 2.206, "O120": 2.338}, "iao_charge": 1.25, "iao_charge_in_the_clean_stack": 1.25}, {"atom": "O139", "bonds_angstrom": {"Zn47": 2.027, "In21": 2.063, "In17": 2.114}, "bond_angles_degrees": [97.2, 106.2, 155.8], "iao_charge": -0.99, "iao_charge_in_the_clean_stack": -0.94}, {"atom": "Al150", "bonds_angstrom": {"O132": 1.805, "O201": 1.81, "O227": 1.844, "O196": 1.852, "O238": 1.904}, "iao_charge": 1.27, "iao_charge_in_the_clean_stack": 1.31}, {"atom": "O204", "bonds_angstrom": {"Al172": 1.747, "Al156": 1.759, "Al169": 1.833}, "bond_angles_degrees": [97.2, 127.9, 128.2], "iao_charge": -0.92, "iao_charge_in_the_clean_stack": -0.91}, {"atom": "Al176", "bonds_angstrom": {"O216": 1.72, "O207": 1.819, "O199": 1.831, "O256": 1.859}, "bond_angles_degrees": [91.0, 104.5, 106.3, 108.5, 112.8, 131.4], "iao_charge": 1.34, "iao_charge_in_the_clean_stack": 1.31}, {"atom": "O229", "bonds_angstrom": {"Al153": 1.739, "Al159": 1.89, "Al147": 1.907}, "bond_angles_degrees": [99.3, 120.0, 126.0], "iao_charge": -0.89, "iao_charge_in_the_clean_stack": -0.86}, {"atom": "Al182", "bonds_angstrom": {"O218": 1.781, "O268": 1.832, "O133": 1.85, "O134": 1.854, "O127": 1.869}, "iao_charge": 1.32, "iao_charge_in_the_clean_stack": 1.31}], "new_bonds_angstrom": {"Zn47–O139": 2.03, "O84–Zn274": 2.08, "O132–Zn274": 2.0, "O133–Al182": 1.85, "Al150–O227": 1.84, "Al169–O204": 1.83, "O240–Zn274": 2.04, "O254–Zn274": 1.97}, "broken_bonds_angstrom": {"In20–O139": 2.88, "Al150–O204": 3.3, "Al176–O229": 2.49, "Al182–O227": 3.6, "Al191–O238": 2.58}, "largest_move_of_a_host_atom_angstrom": {"within 5 Å": 1.43, "beyond": 0.86}, "included_correction_for_periodic_images_eV": 0.08, "near_atoms_angstrom": {"Zn274": [0.02, -0.05, -0.04], "O132": [1.33, 1.15, -0.96], "O84": [-1.03, 0.61, 1.63], "O254": [-0.25, -1.2, -1.62], "O240": [0.75, -1.41, 1.29], "O267": [-2.33, -0.18, -0.55], "Al154": [-1.94, -1.77, -1.46], "Al150": [0.65, 1.32, -2.62], "Zn26": [-2.74, -0.51, 1.3], "Al173": [2.78, 0.14, -1.31], "Ga1": [-1.33, 2.37, 1.51], "O238": [-0.76, 2.36, -1.9], "In17": [-0.16, -0.67, 3.09], "Zn39": [2.67, -1.21, 1.38], "Al165": [1.14, -1.95, -2.36], "O107": [2.54, -1.68, -1.27], "O82": [0.06, 3.26, 0.74], "O201": [1.66, -0.14, -3.0], "O135": [-1.51, -3.14, -0.33], "In20": [-0.35, -3.27, 1.44], "O226": [-1.85, -1.96, 2.4], "Al156": [-0.06, 3.66, -0.95], "O196": [-0.36, 1.42, -4.17], "O139": [0.86, -2.34, 3.89], "O109": [1.17, -4.45, 0.51], "O227": [1.88, 2.33, -3.56], "O204": [1.48, 4.31, -1.5], "O127": [4.18, 0.73, -2.35], "Al172": [2.61, 3.6, -2.63], "Al169": [1.07, -4.92, -1.27], "Zn47": [2.54, -1.36, 4.47], "O120": [-0.14, -5.02, 2.97], "O133": [-4.66, -0.62, -3.55], "O218": [3.93, -0.9, -4.54], "Al153": [-2.66, -3.14, -4.46], "Al159": [-4.59, -3.73, -2.05], "In21": [1.04, -4.27, 4.6], "Al182": [4.93, 0.48, -4.03], "O229": [-4.28, -3.42, -3.89], "O268": [-5.48, 2.2, -3.86], "Al147": [5.18, -2.36, -4.28], "O207": [4.32, -3.96, -4.57], "O199": [-4.03, 5.04, -4.53], "O134": [-5.45, 0.75, -5.76], "O256": [4.18, 4.72, -5.77], "Al176": [-5.46, -5.11, -5.28], "O216": [-4.85, -4.44, -6.74]}}, "change of HSE06's formation energy in a cell of twice the area, eV": -0.17, "higher_forms_without_the_electronic_search": {"HSE06": [{"eV_higher": 0.13, "net_spin_moment_mu_B": 0, "new_bonds_angstrom": {"Zn47–O139": 2.01, "O84–Zn274": 2.03, "O132–Zn274": 1.99, "Al150–O254": 1.9, "Al169–O204": 1.95, "O240–Zn274": 1.98, "O254–Zn274": 2.18, "O267–Zn274": 2.24}, "broken_bonds_angstrom": {"In20–O139": 3.06, "Al150–O204": 3.59}}], "r²SCAN": [{"eV_higher": 0.19, "net_spin_moment_mu_B": 0, "new_bonds_angstrom": {"Ga11–O139": 1.98, "In12–O90": 2.19, "O84–Zn274": 2.01, "O132–Zn274": 1.89, "Al178–O267": 1.98, "Al195–O231": 2.03, "O240–Zn274": 1.99, "O254–Zn274": 1.94}, "broken_bonds_angstrom": {"Ga11–O90": 2.69, "In20–O139": 3.21, "Zn43–O89": 2.77, "Al178–O231": 2.87}}, {"eV_higher": 0.23, "net_spin_moment_mu_B": 0, "new_bonds_angstrom": {"Ga11–O139": 1.98, "In12–O90": 2.2, "O84–Zn274": 2.04, "O132–Zn274": 1.92, "O240–Zn274": 2.05, "O254–Zn274": 1.98}, "broken_bonds_angstrom": {"Ga11–O90": 2.67, "In20–O139": 3.27}}]}}], "to_add_to_HSE06's_formation_energies_eV": {"with Al from amorphous Al₂O₃ that is in equilibrium with the element O": -7.49}, "charges_tried_and_not_held": {"r²SCAN": {"+1": "a hole lay in the stack's own filled states, wholly or in part", "0": "a hole lay in the stack's own filled states, wholly or in part"}}, "agreement_of_the_functionals": {"formation_energies_of_one_sign": "3 of 3"}, "run_times": ["r²SCAN relaxation in our DFT code, 11 runs (273 atoms): 41 to 550 s each on 16 vCPUs (AMD EPYC, AMD EPYC 9755, Intel Xeon).", "search of the defect's forms with the learned potential PET-MAD, 2 runs (273 atoms): 347 to 538 s each on 16 vCPUs (AMD EPYC).", "r²SCAN single point with a search for lower states in our DFT code, 2 runs (273 atoms): 156 to 195 s each on 16 vCPUs (AMD EPYC).", "r²SCAN rough single points on the proposed forms in our DFT code, 7 runs (273 atoms): 90 to 856 s each on 16 vCPUs (AMD EPYC 9755, Intel Xeon, Intel Xeon 6975P-C).", "relaxations with a learned potential, and not DFT, 2 runs (273 atoms): 9 s each on one shared H100.", "HSE06 relaxation in our DFT code, 4 runs (273 atoms): 400 to 2,395 s each on 16 vCPUs (AMD EPYC, Intel Xeon, Intel Xeon Platinum 8488C).", "HSE06 single point with a search for lower states in our DFT code, 4 runs (273 atoms): 607 to 1,549 s each on 32 vCPUs (AMD EPYC, Intel Xeon).", "HSE06 relaxation in our DFT code, 3 runs (273 atoms): 1,179 to 4,927 s each on 32 vCPUs (AMD EPYC, Intel Xeon).", "HISS single point with a search for lower states in our DFT code, 3 runs (273 atoms): 53 to 63 s each on one H100.", "HISS single point with a search for lower states in our DFT code (273 atoms): 625 s on 32 vCPUs (AMD EPYC).", "TASK single point with a search for lower states in our DFT code, 3 runs (273 atoms): 15 to 17 s each on one H100.", "TASK single point with a search for lower states in our DFT code (273 atoms): 135 s on 16 vCPUs (AMD EPYC).", "HSE06 single point with a search for lower states in our DFT code (273 atoms): 49 s on one H100.", "r²SCAN relaxation in our DFT code (273 atoms): 15 s on one H100.", "HSE06 relaxation in our DFT code (546 atoms): 30 s on one H200.", "HSE06 relaxation in our DFT code, 3 runs (546 atoms): 53 to 114 s each on one H100."]}